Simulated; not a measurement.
{"series": "Core levels after adsorption of compounds of Ru on Ru(0001), with a full layer of H in fcc hollows", "what_changes": "the ligands", "about": "These values are gathered from the members' own records, and the series may have further members that aren't given here. A pair of members is compared in the methods that have both. The methods disagree on it if two put it in opposite orders, each by more than any stated margin, and it's otherwise too close to tell if one is within that margin. Signs are counted likewise. A percentage is null where the mean size is within the margin. Agreement between methods doesn't show that they're right.", "quantities": [{"quantity": "Ru 3d5/2 binding energy from the Fermi level, in eV", "methods_and_checks": ["Plane-wave PAW DFT in VASP 6.6.1, as the difference of total energies with and without a core hole, corrected on a surface for the hole's periodic images. Each functional takes the same structure, which r²SCAN+rVV10 in our DFT code relaxed, mostly from a learned potential's proposal. Each element's binding energies are tied to one measured line, so the functionals' agreement on their size shows little, and it's their changes between members that test them. The runs have a frozen core, and on our test molecules r²SCAN's 2p shifts of Al, Si, P and S were on average 6 to 7% larger than all-electron PySCF's, by up to 0.6 eV, and some metals' were off by as large a share or more. A small shift whose initial- and final-state parts nearly cancel can be off by a larger one. A member with unlike atoms of an element gives the sort that its note names. Unless the quantity names an element, that atom can be of another element from one member to the next, as the one that binds comes first. Outside metals each face has its own zero, its vacuum level, so a change of binding energy between faces includes that of their potentials, and spectra wouldn't show it as it stands. Members can differ in their site and coverage, and their own records have the known errors."], "members": [{"member": "RuO4", "note": "3d5/2 of Ru in RuO4, bonded to 4 O; its sort is unchecked against measurements", "r²SCAN": 282.99, "RPBE": 282.69, "PBEsol": 282.61}, {"member": "Ru(EtCp)2", "note": "3d5/2 of Ru in Ru(EtCp)2 (which has no bond to the surface), bonded to 10 C; its own record has a doubt; its sort is unchecked against measurements", "r²SCAN": 279.89, "RPBE": 279.91, "PBEsol": 279.83}], "agreement": {"margin": 0.1, "all methods": {"on_each_member's_sign": {"agree": 2, "disagree": 0}, "on_each_pair's_order": {"agree": 1, "disagree": 0}}, "RPBE against r²SCAN": {"on_each_member's_sign": {"agree": 2, "disagree": 0}, "on_each_pair's_order": {"agree": 1, "disagree": 0}, "mean_difference": -0.14, "mean_absolute_difference_as_percent_of_the_mean_size": 0.1, "mean_absolute_difference_in_changes_between_members_as_percent_of_their_mean_size": 10.3}, "PBEsol against r²SCAN": {"on_each_member's_sign": {"agree": 2, "disagree": 0}, "on_each_pair's_order": {"agree": 1, "disagree": 0}, "mean_difference": -0.22, "mean_absolute_difference_as_percent_of_the_mean_size": 0.1, "mean_absolute_difference_in_changes_between_members_as_percent_of_their_mean_size": 10.3}}}, {"quantity": "shift of the named atom's line from the free molecule's, in eV", "methods_and_checks": ["Plane-wave PAW DFT in VASP 6.6.1, as the difference of total energies with and without a core hole, corrected on a surface for the hole's periodic images. Each functional takes the same structure, which r²SCAN+rVV10 in our DFT code relaxed, mostly from a learned potential's proposal. Each element's binding energies are tied to one measured line, so the functionals' agreement on their size shows little, and it's their changes between members that test them. The runs have a frozen core, and on our test molecules r²SCAN's 2p shifts of Al, Si, P and S were on average 6 to 7% larger than all-electron PySCF's, by up to 0.6 eV, and some metals' were off by as large a share or more. A small shift whose initial- and final-state parts nearly cancel can be off by a larger one. A member with unlike atoms of an element gives the sort that its note names. Unless the quantity names an element, that atom can be of another element from one member to the next, as the one that binds comes first. Outside metals each face has its own zero, its vacuum level, so a change of binding energy between faces includes that of their potentials, and spectra wouldn't show it as it stands. Members can differ in their site and coverage, and their own records have the known errors."], "members": [{"member": "RuO4", "note": "3d5/2 of Ru in RuO4, bonded to 4 O; counted from free RuO4's Ru bonded to 4 O; its sort is unchecked against measurements", "r²SCAN": -7.66, "RPBE": -7.36, "PBEsol": -7.2}, {"member": "Ru(EtCp)2", "note": "3d5/2 of Ru in Ru(EtCp)2 (which has no bond to the surface), bonded to 10 C; counted from free Ru(EtCp)2's Ru bonded to 10 C; its own record has a doubt; its sort is unchecked against measurements", "r²SCAN": -0.59, "RPBE": -0.62, "PBEsol": -0.57}], "agreement": {"margin": 0.1, "all methods": {"on_each_member's_sign": {"agree": 2, "disagree": 0}, "on_each_pair's_order": {"agree": 1, "disagree": 0}}, "RPBE against r²SCAN": {"on_each_member's_sign": {"agree": 2, "disagree": 0}, "on_each_pair's_order": {"agree": 1, "disagree": 0}, "mean_difference": 0.135, "mean_absolute_difference_as_percent_of_the_mean_size": 4.0, "mean_absolute_difference_in_changes_between_members_as_percent_of_their_mean_size": 4.7}, "PBEsol against r²SCAN": {"on_each_member's_sign": {"agree": 2, "disagree": 0}, "on_each_pair's_order": {"agree": 1, "disagree": 0}, "mean_difference": 0.24, "mean_absolute_difference_as_percent_of_the_mean_size": 5.8, "mean_absolute_difference_in_changes_between_members_as_percent_of_their_mean_size": 6.2}}}]}